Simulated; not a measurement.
{"formula": "YCuAl", "space_group": "P-62m", "property": "surface energy and work function", "of": {"face": "(1 1 -2 1)", "terminations": ["Al, with Cu at 0.09 Å beneath it as cut", "2 Cu, with 2 Y at 0.23 Å beneath it as cut"]}, "method": {"name": "r²SCAN on a slab", "program": "dft", "known_error": "In our r²SCAN tests, work functions were 0.2 eV too low on average and up to 0.7 (37 faces of 16 crystals), and five elements' mean surface energies within 21% of measurement; compounds' are untested."}, "notes": ["The surface stress is rough: in our test on one face of a metal, it went from 0.8 to 1.9 N/m with the mesh and the thickness.", "The cut breaks 13.9 Y–Al (3.18 to 3.23 Å), 10.8 Y–Cu (2.91 to 2.92 Å), 7.7 Cu–Al (2.58 to 2.77 Å), 6.2 Y–Y (3.67 Å) and 3.1 Al–Al (2.84 Å) bonds per nm², for the two new faces together.", "The slab's two sides differ, so its energy and stress are their means, and any pair of numbers is in the order of the terminations.", "The slab is bare and stoichiometric. A learned potential (PET-OMat) chose its cut and starting positions, from which r²SCAN relaxed it, with its middle held. A reconstruction may have been missed, and no other thickness was tried."], "caution": "The crystal's structure or ground state is in some doubt; see the notes after the results.", "values": {"mean_surface_energy_J_per_m2": 1.38, "work_function_eV": [4.04, 3.41], "mean_tensile_surface_stress_averaged_over_directions_N_per_m": 1.0, "outer_atoms_move_out_from_slab_middle_A": [{"Al": -0.17}, {"Cu": -0.21}]}, "structure": {"cell": {"a": 7.034, "c": 3.995}, "sites": [["Y", "3f", 0.4147, 0, 0], ["Cu", "1a", 0, 0, 0], ["Cu", "2d", "1/3", "2/3", 0.5], ["Al", "3g", 0.7668, 0, 0.5]], "relaxed_in": "r²SCAN", "starting_structure": "a calculated one from the Materials Project", "slab": {"atoms": 36, "thickness_A": 10.6, "surface_cell": {"a": 8.09, "b": 8.09, "gamma": 97.7}}}, "ground_state": {"method": "r²SCAN", "program": "dft", "energy_above_hull_meV_per_atom": 0, "magnetic_order": "none"}, "notes_on_the_results": {"notes": ["The remaining notes are on the crystal's structure and ground state.", "Learned potentials relaxed some other structures of this formula and put them higher, and DFT didn't calculate them, so one may still be lower."]}, "run_times": {"this_property": ["The learned potential PET-OMat, first guess at the structure, which DFT may not use (9 atoms): 9 s on 4 vCPUs (Intel Xeon).", "The learned potential PET-OMat, screening and relaxations of candidate slabs, 3 runs (at most 112 atoms): from 38 s (1 face) to 5.0 min (11 faces) on 16 vCPUs (AMD EPYC), summing to 6.7 min.", "r²SCAN relaxation in a fixed cell, 3 runs (cell with vacuum): from 27 s (27 atoms, 36 k-points, 4 steps) to 2.3 min (27 atoms, 60 k-points, 5 steps) on 16 vCPUs (AMD EPYC), summing to 3.6 min.", "r²SCAN single point, 3 runs (cell with vacuum): from 24 s (27 atoms, 64 k-points) to 69 s (27 atoms, 112 k-points) on 16 vCPUs (AMD EPYC), summing to 2.4 min.", "r²SCAN single point, 3 runs (9 atoms): from 32 s (1,088 k-points) to 1.7 min (1,232 k-points) on 4 vCPUs (AMD EPYC), summing to 3.8 min.", "Together these used 3.6 vCPU-hours.", "These runs were for 3 cuts of its faces together."]}}